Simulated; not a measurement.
{"film": "amorphous InGaZnO₄ (cooled at 270 K/ps)", "defect": "one H in an oxygen vacancy", "series": "Single H atoms in oxygen vacancies in amorphous InGaZnO₄ (cooled at 270 K/ps), from site to site", "method": "Plane-wave PAW DFT in our DFT code, at the one k-point (¼, ¼, ¼) and at the film's own fixed lattice. r²SCAN found the structures, with the middle of a smooth cutoff at 330 eV in the searches and then at 540 eV. HSE06, DD-PBE0 and HISS are single points at those structures, at 510 eV. DD-PBE0 has 1/ε∞ = 0.279 of exact exchange, by the film's calculated ε∞, and HISS is a double range-separated hybrid. An even number of electrons was relaxed without spin, and then tested for a lower magnetic state in r²SCAN, but in the hybrids only at saddles with a narrow gap. \"HSE06, relaxed\" is no single point, but has each structure converged again in HSE06. At each charge DFT relaxed starting structures about the site, and for a full shell that stayed there a learned potential proposed more. The lowest form at the site was taken, which needn't be the lowest in the cell. Where hops were searched, it then settled, step by step, into any lower minimum that it reaches with its electrons kept, either over less than 0.2 eV or, if that minimum is no hop away, by a way no higher than its lowest hop. Values are for the settled form unless they say otherwise. Only forms with the H on metal were searched, and a hydroxyl beside trapped electrons may lie lower. Further electrons count as the defect's if a metal within 4.2 Å of the H has a good share of them, so their trap may be a new bond beside it. Some starts at −1 moved metals or an O by 1 to 3 Å to make room for one, and how fast such a form arises is unknown. The learned potential followed up only the first round of those starts, and only where that gave a new or lower form. A formation energy has the Fermi level at the conduction edge, counts O from ½O₂ and H from ½H₂ at rest, and has Kumagai and Oba's correction for a charge's images. A level (q/q′) is the Fermi level at which those charges tie. Levels are counted from the same method's conduction edge in the perfect cell, with its atoms at rest, so a negative one is in the gap and a positive one in the band. That edge is at Γ, from a 2×2×2 mesh. Electrons that spread over more than a quarter of the atoms are the band's, and give no value. Atoms' shares and charges, lengths and harmonic wavenumbers are r²SCAN's. A free energy adds the ideal gas and three modes for each atom that comes or goes, and no other change in the film's vibrations or edges. To see whether the glass itself had relaxed, each full shell's form was undone, with any missing O put back in the best of up to 25 holes. A form one hop away wasn't, and may include such a gain. It's the end of one of the lowest few hops, and others may end lower. In, Ga and Zn count as bonded to O within 2.65, 2.35 and 2.5 Å, and to H within 2.45, 2.2 and 2.25. A bond to O is broken or made if it passes that by 0.15 Å on both sides. Coordinates are in Å from the O, the vacant site, the H or the middle of two H.", "film's_making": "The film is modelled by 8 cubic, periodic and stoichiometric cells of 168 atoms, with no surface and no hydrogen of their own. A learned potential cooled each from a melt, at 270 K/ps from 1,900 to 700 K, at no pressure. r²SCAN relaxed the cells to zero pressure, though a cube keeps a shear stress of about 1 GPa, and aged them: it put a vacancy (neutral, and +2) or a proton at each O, or a hydride beside each metal atom, relaxed, undid that and relaxed again, and kept any form that was over 0.04 eV lower with no O–O or metal–metal bond. A wider search can still find lower ones. A sputtered or ALD film isn't made so, and its structure may differ.", "known_errors": "At 34 sites r²SCAN's search was repeated with twice the effort and another seed. Of their 60 forms, 49 kept their energy within 0.05 eV. Seven came out lower, by up to 0.4 eV (about 30% of r²SCAN's gap), and four higher, by up to 0.75. Forms in five compositions were relaxed again in cells eight times as large, in r²SCAN at the lower cutoff and with no new search. Some bare vacancies then gave their electrons to the band, and fell by 0.4 to 1.5 eV (30% of r²SCAN's gap or more), so the small cell can hold forms that a film wouldn't. They were all three neutral ones whose filled level lay within 0.3 eV of the conduction edge, three of 13 from there to 0.7, and seven of nine at +1 within 0.6, but none of 13 deeper forms. With electrons kept at the defect, 39 levels moved by 0.05 eV (root mean square; 4% of that gap), and 81 formation energies by 0.06, but 20 others, in which more than five atoms move over 0.5 Å, by 0.18 (15%). At the same structures, 16 r²SCAN levels differed in VASP by 0.04 eV, and 40 formation energies by 0.07 (root mean squares; 3 and 5% of the gap). From each method's conduction edge, 29 levels lay on average 0.57 eV higher in r²SCAN than in the RPA with G₀W₀'s edge, and 0.40 higher in HSE06 (19 and 14% of G₀W₀'s gap). DD-PBE0's and HISS's differed from the RPA's by 2 and 5% of it (root mean squares), though their gaps are 17% wider. Those tests were made before starts that rearrange the film were added at −1. With about twice the starts, that form's energy then stayed within 0.05 eV at 11 of 16 sites, fell at two, by up to 0.7 eV (about half of r²SCAN's gap), and rose at three, by up to 0.5. In cells eight times as large, 20 forms with two electrons trapped beside one H were relaxed again too. Five of the nine whose filled level lay over r²SCAN's conduction edge or within 0.3 eV of it gave them to the band, but none of 11 deeper ones. With their electrons kept, their levels moved by 0.05 eV (root mean square; 3% of r²SCAN's gap). ", "lab_check": "We found no measured thermodynamic level or formation energy of this defect in an amorphous film, so those and their trends with composition are unchecked. In crystalline ZnO, r²SCAN makes H on an O site a shallow donor, as is observed. Five of hydrogen's harmonic wavenumbers in crystalline ZnO and In₂O₃ were 5.3% from measured ones in r²SCAN (root mean square, with the stretches' anharmonicity taken out), which just misses our bar of 5%. This defect's two were 8% low and 5% high. HSE06's gap of amorphous InGaZnO₄ is 21% under measured ones, and DD-PBE0's and HISS's are 8 to 9% over.", "cell": {"atoms": "In24 Ga24 Zn24 O96", "side_Å": 12.87, "film's_density_g/cm³": 5.75}, "site": "cell 4, site 84 (InGaZn), an O that was chosen at random, apart from its cell's others, but its defect then led to a lower form of the cell, in which it needn't be a typical one", "that_O_in_the_perfect_film": {"its_metals_(and_how_many_O_each_has)": "Ga at 1.88 Å (5 O), Zn at 1.95 Å (4 O), In at 2.13 Å (5 O)", "Bader_charge_e": -1.29, "electron's_potential_energy_over_the_mean_at_O_eV": 0.69, "atoms_within_3.5_Å_xyz": "O 0.00 0.00 0.00; Ga -1.32 1.14 0.70; Zn 0.26 -0.54 -1.86; In 1.94 -0.31 0.81; O -2.44 0.71 -0.79; O 2.22 -0.82 -1.24; O -1.14 0.28 2.54; O -0.43 2.80 0.57; In -2.60 -1.41 -0.57; O 1.30 -1.67 2.24; O -1.25 -1.78 -2.21; O -1.46 -2.52 1.09; O 2.71 1.51 1.39; Ga 0.33 -3.06 1.47"}, "cell's_gap_eV": {"r²SCAN": 1.38, "HSE06": 2.49, "DD-PBE0": 3.47, "HISS": 3.4, "HSE06, relaxed": 2.53}, "calculated_static_permittivity_in_the_correction": 12.3, "charges": [{"charge": "+1", "starting_structures": "28", "hydrogen_is": "H on metal", "hydrogen": [{"nearest_O_Å": 2.542, "its_metals": "Ga at 1.80 Å (4 O), In at 1.96 Å (4 O)", "Bader_charge_e": -0.47}], "from_the_chosen_site_Å": 0.39, "film's_change": {"furthest_move": "Zn by 0.82 Å", "move_over_0.5_Å": "1 Zn", "bonds_made": "1 Zn–O"}, "atoms_within_3.5_Å_xyz": "H 0.00 0.00 0.00; Ga -1.44 0.98 0.45; In 1.85 -0.45 0.50; O -1.24 0.07 2.22; O -0.49 2.59 0.25; O -2.38 0.45 -1.09; O 2.02 -0.96 -1.55; O 1.18 -1.81 1.90; Zn 0.42 -1.36 -2.69; O -1.50 -2.69 0.74; O 2.70 1.31 1.05; In -2.69 -1.65 -0.90; Ga 0.29 -3.26 1.15", "H's_wavenumbers_cm⁻¹": [1340, 822, 687], "formation_energy_eV": {"r²SCAN": 2.81, "HSE06": 2.87, "DD-PBE0": 3.31, "HISS": 3.47, "HSE06, relaxed": 2.89}, "of_which_the_images'_correction_in_r²SCAN_eV": 0.12, "to_add_for_a_free_energy_eV": {"for its O, against 0.2 bar of O₂": {"100 °C": -0.39}, "for its H, against 0.05 bar of H₂": {"100 °C": 0.29}, "note": "Those two gases can't be in equilibrium together. In H₂, water sets a far lower potential for O, which wasn't calculated."}}, {"charge": "0", "starting_structures": "12, of which 7 gave electrons to the conduction band", "hydrogen_is": "H on metal", "hydrogen": [{"nearest_O_Å": 2.61, "its_metals": "Ga at 1.71 Å (3 O), In at 2.06 Å (4 O)", "Bader_charge_e": -0.43}], "trapped_electrons": {"of_the_highest_filled_level": "In with 5 O has 18% (and gains 0.31 e), Ga with 3 O has 16% (and gains 0.50 e)", "closest_of_those_metals": "In–Ga at 3.03 Å, against 3.13 in the perfect film"}, "from_the_chosen_site_Å": 0.32, "film's_change": {"furthest_move": "O by 2.86 Å", "move_over_0.5_Å": "2 O, 1 Ga and 1 Zn", "bonds_broken": "3 In–O and 2 Ga–O", "bonds_made": "2 In–O, 1 Ga–O and 1 Zn–O"}, "trapped_electrons'_Kohn–Sham_level_eV": {"r²SCAN": -0.08, "HSE06": -0.61, "DD-PBE0": -1.48, "HISS": -1.17, "HSE06, relaxed": -0.58}, "formation_energy_eV": {"r²SCAN": 4.68, "HSE06": 4.58, "DD-PBE0": 4.62, "HISS": 4.84, "HSE06, relaxed": 4.58}}, {"charge": "−1", "starting_structures": "115, of which 73 gave electrons to the conduction band, 3 trapped their charge elsewhere in the film and 1 went to another place or bonding", "hydrogen_is": "H on metal", "hydrogen": [{"nearest_O_Å": 2.606, "its_metals": "In at 1.78 Å (4 O), Ga at 1.92 Å (3 O)", "Bader_charge_e": -0.43}], "trapped_electrons": {"of_the_highest_filled_level": "Ga with 3 O has 19% (and gains 0.74 e), In with 5 O has 16% (and gains 0.50 e)", "closest_of_those_metals": "Ga–In at 2.66 Å, against 3.13 in the perfect film"}, "from_the_chosen_site_Å": 0.6, "film's_change": {"furthest_move": "O by 2.91 Å", "move_over_0.5_Å": "3 O, 1 Ga and 1 Zn", "bonds_broken": "3 In–O and 2 Ga–O", "bonds_made": "2 In–O, 1 Ga–O and 1 Zn–O"}, "atoms_within_3.5_Å_xyz": "H 0.00 0.00 0.00; In 1.65 -0.53 0.40; Ga -1.72 0.77 0.36; O -0.86 2.46 0.09; O 1.71 -1.00 -1.73; O -1.46 0.07 2.20; O 1.12 -2.00 1.85; Zn -0.02 -0.86 -2.82; O 2.47 1.25 1.07; In -2.75 -1.34 -0.89; O -1.70 -2.70 0.80", "H's_wavenumbers_cm⁻¹": [1629, 681, 567], "trapped_electrons'_Kohn–Sham_level_eV": {"r²SCAN": -0.34, "HSE06": -0.97, "DD-PBE0": -1.85, "HISS": -1.56, "HSE06, relaxed": -1.02}, "formation_energy_eV": {"r²SCAN": 4.76, "HSE06": 4.38, "DD-PBE0": 4.0, "HISS": 4.28, "HSE06, relaxed": 4.35}, "of_which_the_images'_correction_in_r²SCAN_eV": 0.09, "to_add_for_a_free_energy_eV": {"for its O, against 0.2 bar of O₂": {"100 °C": -0.39}, "for its H, against 0.05 bar of H₂": {"100 °C": 0.29}, "note": "Those two gases can't be in equilibrium together. In H₂, water sets a far lower potential for O, which wasn't calculated."}}], "level_(+1/−1)_from_the_conduction_edge_eV": {"r²SCAN": 0.97, "HSE06": 0.76, "DD-PBE0": 0.35, "HISS": 0.4, "HSE06, relaxed": 0.73}, "stable_charge_at_the_conduction_edge,_before_any_hop": {"r²SCAN": "+1", "HSE06": "+1", "DD-PBE0": "+1", "HISS": "+1", "HSE06, relaxed": "+1"}, "those_methods_agree_on_it": true, "notes": ["Adding this defect and undoing it lowered the cell by 1.42 eV in r²SCAN, so the search began again from the lower cell, in which the chosen O may have moved, and all values are counted from that.", "At charge 0, in r²SCAN and relaxed HSE06, the highest filled level lies over the conduction edge or within 0.6 eV of it, so in a larger cell the band may take its electrons.", "At charge 0, the program warns of unconfirmed_state in HSE06, DD-PBE0, HISS and relaxed HSE06.", "At charge −1, the film doesn't go back once the defect is undone, but in r²SCAN stays 0.27 eV over where it began."], "note_on_the_runs": "A run of rough relaxations has up to four, with the time of all and the steps of the longest.", "run_times": ["rough r²SCAN relaxations of a search, in our DFT code, 60 runs (168 atoms): 45 to 750 s each on 8 vCPUs (AMD EPYC, Intel Xeon).", "relaxations with a learned potential, and not DFT, 6 runs (168 atoms): 6 to 8 s each on one shared H100.", "rough r²SCAN relaxations of a search, in our DFT code, 120 runs (168 atoms): 107 to 3,145 s each on 4 vCPUs (AMD EPYC, AMD EPYC 9755, Intel Xeon).", "r²SCAN relaxation and single point, in our DFT code, 7 runs (168 atoms): 207 to 1,036 s each on 8 vCPUs (AMD EPYC, AMD EPYC 9755, Intel Xeon).", "single points in HSE06, DD-PBE0, HISS, with the search for lower states, in our DFT code, 3 runs (168 atoms): 47 to 206 s each on one H100.", "HSE06 relaxation and single point, in our DFT code, 3 runs (168 atoms): 24 to 104 s each on one H100.", "single points in HSE06, DD-PBE0, HISS, with the search for lower states, in our DFT code, 2 runs (168 atoms): 42 to 44 s each on one H200.", "HSE06 relaxation and single point, in our DFT code, 2 runs (168 atoms): 21 to 27 s each on one H200.", "r²SCAN force constants by finite differences, in our DFT code, 3 runs (168 atoms): 168 to 290 s each on 8 vCPUs (AMD EPYC, AMD EPYC 9755).", "the molecule O₂ in each method, in our DFT code (2 atoms): 69 s on one H200.", "the molecule H₂ in each method, in our DFT code (2 atoms): 52 s on one H200.", "single points in r²SCAN, HSE06, DD-PBE0, HISS, with the search for lower states, in our DFT code (168 atoms): 117 s on one H200.", "single points in HSE06, with the search for lower states, in our DFT code (168 atoms): 34 s on one H200.", "r²SCAN relaxation and single point, in our DFT code (168 atoms): 19 s on one H200."]}